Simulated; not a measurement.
{"formula": "PtSe2", "space_group": "P-3m1", "property": "the gap and the moments in a hybrid functional", "method": {"name": "a hybrid functional, starting from the crystal as relaxed in r²SCAN", "program": "dft", "settings": {"hybrid": "r2SCANh"}, "run_in": "r²SCANh", "as_run": ["The DFT code calculated the crystal as relaxed in r²SCAN, with no atom moved, in r²SCANh, which has 10% exact exchange at every range, with the rest of exchange and correlation from r²SCAN."], "in_general": "Bands and any moments are made self-consistent in the hybrid from the ground state's magnetic order, with atoms held and without spin–orbit coupling. The less a crystal screens, the more exact exchange it needs. In our tests against 125 nonmagnetic solids' measured gaps, HSE06 was mostly nearer where PBE0 gave under 5 eV, which averaged 0.5 too wide. PBE0 was nearer above. Beyond 6.5 eV both fell short. The DFT code gives the levels and the moments, and our own scripts find the band edges among them."}, "notes": ["The DFT code calculated the crystal as relaxed in r²SCAN, with no atom moved, in r²SCANh, which has 10% exact exchange at every range, with the rest of exchange and correlation from r²SCAN."], "structure": {"cell": {"a": 3.717, "c": 5.831}, "sites": [["Pt", "1a", 0, 0, 0], ["Se", "2d", "1/3", "2/3", 0.2249]], "relaxed_in": "r²SCAN", "starting_structure": "a measured one from the Crystallography Open Database"}, "values": {"band_gap_by_r²SCANh_in_eV": 0.94}, "notes_on_the_results": {"notes": ["Band gap (r²SCANh): 0.94 eV, indirect, from a point near k = (0.01, 0.11, 0.05) to a point near k = (0, 0.27, 0.32). The least direct gap is 1.29 eV, at a point near k = (0, 0.25, 0.27). r²SCAN's own gap is 0.55 eV, and its least direct gap is 0.86 eV. Here k is in the reciprocal axes of the conventional cell."]}, "run_times": {"this_calculation": ["r²SCANh single point, 2 runs (3 atoms, 243 k-points): 8 s each on 16 vCPUs (AMD EPYC).", "r²SCANh single point with band energies (3 atoms, 243 k-points, bands at 4 k-points): 20 s on 16 vCPUs (AMD EPYC).", "Together these used 9.6 vCPU-minutes."]}}